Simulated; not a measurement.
{"defect": "a vacancy of O", "passivant": "F", "place": "0.3 Å into the amorphous SiO₂ from interface 1, amorphous La₂O₃ under amorphous SiO₂", "stack": "amorphous La₂O₃ on amorphous SiO₂", "series": ["the passivants of one O vacancy (at O42, a vacancy of O) in a stack of amorphous La₂O₃ on amorphous SiO₂, by the passivant", "F at the O vacancy of amorphous SiO₂ in a stack of amorphous La₂O₃ on amorphous SiO₂, by its depth at interface 1, amorphous La₂O₃ under amorphous SiO₂"], "model": "The clean cell has 195 atoms and is 11.0 × 11.0 Å in the plane. It repeats 13 Å of amorphous La₂O₃ and 13 Å of amorphous SiO₂, with no vacuum. The periodic stack has 13 Å of amorphous La₂O₃ and 13 Å of amorphous SiO₂, with two abrupt interfaces and no hydrogen. Both glasses were melted and quenched together, with walls to keep their cations from mixing, on the learned potential NEP89, and then annealed on the learned potential PET-MAD, while a restraint kept the layers from polarising along the normal. This one was chosen from 8 that r²SCAN relaxed, by their energies, gaps, built-in fields and odd coordinations. r²SCAN aged it by keeping whichever of 280 local disturbances lowered it, and relaxed its atoms and its period at a fixed area. It is one model of many possible local structures.", "method": "Plane-wave PAW DFT in our DFT code, with waves that fade out about a cutoff of 510 eV and end at 561, the one k-point (¼, ¼, ¼) and 0.01 eV of Gaussian smearing. The meta-GGA r²SCAN and the screened hybrid HSE06 each relaxed all the atoms, at a fixed lattice. The learned potential PET-MAD, which knows no charge, relaxed 36 starts of the bare defect and 48 with the passivant, and proposed their forms. Rough neutral single points, and then the relaxed states' orbitals, suggested which charges could be stable with the Fermi level between about -1.6 and 5.4 eV on HSE06's scale below. No charge past ±4 was tried, nor past ±2 in a cell that differs from the clean one only by an O atom or an added H. r²SCAN relaxed the likeliest forms, and any that were built by rule, with the charge +2, +1, 0 or −1 when bare and +1, 0 or −1 with the passivant. In each charge that the bare defect or the passivated one held, it also relaxed any new form among the lowest two that another learned potential found from those forms and 32 or more distortions. For the bare and the passivated defect that search had two rounds, whose starts and forms are counted together, repeats included. The second had more and other distortions, and handed up to twice as many forms to r²SCAN. HSE06 relaxed the lowest of them, and further starts. Each charge's lowest state was then solved again with a free spin and a search for lower electronic states. A charge counts only if it stays at the defect, and its periodic images are removed by this study's own solution of Komsa and Pasquarello's model for layered dielectrics. The single points are only of the charges that HSE06 holds. So small a cell can't show a shallow level. A layer's band edges are calculated apart, in the same functional on a k-mesh, and lined up by the potential at its inner atoms. They are the bulk material's, and lack a thin layer's confinement, though a monolayer's are those of the lone sheet. A crystal's have r²SCAN's shift from spin–orbit coupling, which nothing else has, and a glass's lie in the tails of its bands. No energy has vibrations or temperature.", "known_errors": "Against 10 measured activation energies of H₂'s reaction with dangling bonds and of the H's loss, with zero-point terms, HSE06 was 0.35 eV off on average (16% of their size). That missed our marks, but beat predicting no change between like cases. The others' mean misses were: HISS 0.36 eV (17%), r²SCAN 0.39 eV (18%). At the Si and Ge of a channel, its barriers counted from H₂ in the gas were on average 0.33 eV too low (21%), and its energies to free an H atom 0.48 eV too high (18%). Some of the measured barriers count from H₂ dissolved in the oxide, which could move that first error by 0.1 eV (6%) either way. Those are all in Si, SiGe, SiC or SiO₂, and no other material's, passivant's or step's energy was checked. r²SCAN's anharmonic X–H stretches were on average 2.6% from 12 measured ones, some of them on free surfaces. That failed our check, as it did no better between like cases than predicting no change. Against 10 measured levels of dangling bonds at Si and SiC under SiO₂, HSE06 was 0.58 eV off on average (28% of the gap). That failed our check, as it did no better between like cases than predicting no change. On Si its +1/0 levels were on average 0.31 eV too low (28%), and its 0/−1 levels 0.13 eV too high (12%). On SiC those of a C adatom over a second-layer C, which may not be the measured centre, were 2.01 eV too high (62%). Against 46 measured levels of main-group defects in bulk crystals, placed in the middle of such stacks' channels, HSE06 gave a value for 43, and was 0.13 eV off on average (7% of the gap). That missed our marks, but beat predicting no change between like cases. Against 24 measured levels of transition metals placed likewise, HSE06 was 0.18 eV off on average (13% of the gap). That passed our check. Against 9 measured levels in insulators, which are less surely assigned, HSE06 gave a value for 7, and was 0.54 eV off on average (8% of the insulator's calculated gap), mostly too low. That missed our marks, but beat predicting no change between like cases. Against 36 measured valence offsets at insulators, HSE06 was 0.73 eV off on average (36% of their size), mostly too low. That missed our marks, but beat predicting no change between like cases. HSE06's isotropic hyperfine couplings were a median of 22% from 9 measured ones. That missed our marks, but beat predicting no change between like cases. A 4×4 k-mesh moved r²SCAN's formation energies of seven defects by up to 0.03 eV (about 1%) in a stack on Si that is 12 Å wide, and a Si vacancy's by 0.18 eV (about 5%) in one of 11 Å. The search for forms had one round unless the method says two, and it can miss a lower one, above all in a glass. After one round, a harder search put some charge over 0.1 eV lower in r²SCAN in 18 of 70 random defects, by 0.55 eV on average (19% of those formation energies) and up to 1.3. After two, a third round did so in 8 of 50 others, by 0.47 eV on average (23% of those formation energies) and up to 1.0. A state with fewer than two unpaired electrons had our DFT code's light search for lower electronic states, and its standard one lowered none of 180 such states. In 139 defects, VASP's r²SCAN levels on the same structures differed by 0.02 eV on average (0.8% of the first layer's HSE06 gap). In 73 cases drawn at random, a wider search from another seed found a passivated form over 0.1 eV lower in r²SCAN for 21, by up to 3.44 eV (74% of its binding energy). In 69 cases, VASP's r²SCAN binding energy on the same structures differed by 0.03 eV on average (0.5%).", "notes": ["The lone interstitial: In HSE06's charge −1 it brings the new bond Si109–F196.", "Bare: In charge +2 and +1 the atoms ended in different forms in HSE06 and r²SCAN, so part of their difference is one of structure.", "Bare: The defect may have further levels in its own layer's wider gap, since a charge whose orbital lies in the bands of amorphous La₂O₃ can't be kept on it here.", "With the passivant: In HSE06 these atoms have left their sites in the clean stack, by up to 2.0 Å: in charge −1, F196. The energies and levels of such a charge include that rearrangement.", "With the passivant: A level within about 1 eV of an edge of amorphous La₂O₃ may be that of a carrier which the glass traps by itself, beside the defect.", "With the passivant: In charge −1 it lies 1.4 Å into the amorphous La₂O₃ from interface 1, amorphous La₂O₃ under amorphous SiO₂.", "Bare: In HSE06's charge +2 the atoms that have moved or rebonded reach nearly or right across the cell, so that form may need its own periodic images. "], "conventions": "Edges, levels and orbitals count from each functional's own valence edge of amorphous La₂O₃, where that layer comes nearest to the bare defect, though a lone interstitial inside that layer counts from the edge at its own place. A built-in field makes that edge vary with depth, which moves any energy that changes the charge. A binding energy is what it takes to remove the passivant, and a reaction energy is negative where passivation gives energy off. An energy at an edge or at mid-gap has the Fermi level there in amorphous La₂O₃, and each defect in its lowest held charge. Atoms keep their numbers in the clean stack, added ones follow those, and z runs across the layers. Each near atom is at its periodic image nearest the defect, so a bond may cross the cell's edge. An IAO charge is an atom's charge in our DFT code's intrinsic atomic orbitals.", "band_edges_eV": {"HSE06": {"amorphous La₂O₃": {"valence": 0.0, "conduction": 4.72}, "amorphous SiO₂": {"valence": -2.05, "conduction": 5.43}}, "HISS": {"amorphous La₂O₃": {"valence": 0.0, "conduction": 5.35}, "amorphous SiO₂": {"valence": -2.32, "conduction": 6.22}}, "TASK": {"amorphous La₂O₃": {"valence": 0.0, "conduction": 4.85}, "amorphous SiO₂": {"valence": -2.11, "conduction": 6.39}}, "r²SCAN": {"amorphous La₂O₃": {"valence": 0.0, "conduction": 3.73}, "amorphous SiO₂": {"valence": -1.84, "conduction": 4.52}}}, "binding_energy_eV": {"against a free F atom": {"with both in charge +1": {"HSE06": 6.98, "HISS": 7.19, "r²SCAN": 7.08}, "with both in charge 0": {"HSE06": 4.58, "HISS": 4.78, "r²SCAN": 4.94}, "at the valence edge": {"HSE06": 4.21, "HISS": 4.01, "r²SCAN": 5.09}, "at mid-gap": {"HSE06": 6.57, "HISS": 6.69, "r²SCAN": 6.81}, "at the conduction edge": {"HSE06": 6.43, "HISS": 6.67, "r²SCAN": 6.48}}, "against interstitial F, as found at one place 4.8 Å into the amorphous SiO₂": {"at the valence edge, where HSE06 gives that the charge −1": {"HSE06": 3.41, "r²SCAN": 3.27}, "at mid-gap, where HSE06 gives that the charge −1": {"HSE06": 3.41, "r²SCAN": 3.12}, "at the conduction edge, where HSE06 gives that the charge −1": {"HSE06": 0.91, "r²SCAN": 0.93}}}, "reaction_energy_at_mid-gap_eV": {"exchanging atoms with F₂ molecules": {"HSE06": -5.79, "HISS": -6.04, "r²SCAN": -5.95}, "from HF, giving off 1/2 H₂": {"HSE06": -2.89, "HISS": -3.0, "r²SCAN": -3.14}}, "effect on the gap of amorphous La₂O₃": {"bare, it has a deep level in the gap; with the passivant, it has a deep level in the gap": ["HSE06", "HISS", "TASK", "r²SCAN"]}, "lowest_held_charges_as_the_Fermi_level_rises_through_that_gap": {"bare": {"HSE06": ["+2", "0"], "HISS": ["+2", "0"], "TASK": ["+2", "0"], "r²SCAN": ["+2", "0"]}, "passivated": {"HSE06": ["+1", "−1"], "HISS": ["+1", "−1"], "TASK": ["+1", "−1"], "r²SCAN": ["+1", "−1"]}}, "charge_transition_levels_eV": {"bare": {"+2/+1, which are never the lowest together in HSE06": {"HSE06": 2.77, "HISS": 3.18, "TASK": 2.41, "r²SCAN": 1.99}, "+2/0": {"HSE06": 2.47, "HISS": 2.94, "TASK": 2.12, "r²SCAN": 1.79}, "+1/0, which are never the lowest together in HSE06": {"HSE06": 2.17, "HISS": 2.69, "TASK": 1.84, "r²SCAN": 1.6}}, "passivated": {"+1/0, which are never the lowest together in HSE06": {"HSE06": 4.56, "HISS": 5.1, "TASK": 4.07, "r²SCAN": 3.73}, "+1/−1": {"HSE06": 3.72, "HISS": 4.28, "TASK": 3.36, "r²SCAN": 2.96}, "0/−1, which are never the lowest together in HSE06": {"HSE06": 2.87, "HISS": 3.47, "TASK": 2.64, "r²SCAN": 2.19}}}, "agreement_of_the_functionals": {"spread_of_the_binding_energy_at_mid-gap": "0.24 eV, or 4% of HSE06's binding energy", "all_give_the_reaction_with_the_elements_one_sign": true}, "bare_at_mid-gap_in_HSE06": [{"charge": "+2", "net_spin_moment_mu_B": 0, "atoms": [{"atom": "Si110", "bonds_angstrom": {"O78": 1.602, "O162": 1.639, "O165": 1.648, "O186": 1.724}, "bond_angles_degrees": [86.3, 103.9, 109.0, 114.4, 119.9, 122.0], "iao_charge": 1.78, "iao_charge_in_the_clean_stack": 1.77}, {"atom": "La7", "bonds_angstrom": {"O177": 2.135, "O70": 2.35, "O151": 2.459, "O84": 2.517, "O166": 2.89, "O187": 2.95}, "iao_charge": 1.18, "iao_charge_in_the_clean_stack": 1.23}, {"atom": "La25", "bonds_angstrom": {"O74": 2.172, "O167": 2.334, "O166": 2.438, "O140": 2.534, "O64": 2.559, "O186": 2.794}, "iao_charge": 1.19, "iao_charge_in_the_clean_stack": 1.21}, {"atom": "La6", "bonds_angstrom": {"O76": 2.331, "O188": 2.402, "O53": 2.424, "O154": 2.461, "O39": 2.474, "O176": 2.907}, "iao_charge": 1.25, "iao_charge_in_the_clean_stack": 1.23}, {"atom": "O137", "bonds_angstrom": {"La29": 2.354, "La16": 2.38, "La22": 2.556}, "bond_angles_degrees": [90.5, 98.1, 148.0], "iao_charge": -0.77, "iao_charge_in_the_clean_stack": -0.79}, {"atom": "La8", "bonds_angstrom": {"O132": 2.271, "O66": 2.298, "O153": 2.329, "O81": 2.7, "O56": 2.761, "O178": 2.902, "O195": 2.914}, "iao_charge": 1.1, "iao_charge_in_the_clean_stack": 1.1}, {"atom": "O168", "bonds_angstrom": {"La12": 2.279, "La19": 2.53, "La11": 2.651, "La3": 2.695}, "bond_angles_degrees": [91.5, 94.1, 98.5, 110.5, 122.4, 133.7], "iao_charge": -0.75, "iao_charge_in_the_clean_stack": -0.77}, {"atom": "La17", "bonds_angstrom": {"O146": 2.267, "O153": 2.347, "O190": 2.361, "O89": 2.449, "O48": 2.563, "O54": 2.96}, "iao_charge": 1.11, "iao_charge_in_the_clean_stack": 1.1}], "distances_across_the_defect_angstrom": {"Si110–La7": 3.96, "Si110–La25": 4.01, "La7–La25": 4.51}, "new_bonds_angstrom": {"La5–O183": 2.91, "La6–O176": 2.91, "La7–O166": 2.89, "La8–O81": 2.7, "La17–O89": 2.45, "La19–O168": 2.53, "La25–O64": 2.56, "La34–O62": 2.47, "Si110–O186": 1.72}, "broken_bonds_angstrom": {"La6–O137": 3.25, "La8–O168": 3.32, "La17–O142": 3.39, "La19–O177": 3.22, "La24–O62": 3.33, "La34–O64": 3.91}, "largest_move_of_a_host_atom_angstrom": {"within 5 Å": 1.46, "beyond": 0.89}, "included_correction_for_periodic_images_eV": 0.21}], "passivated_in_HSE06": [{"charge": "+1", "net_spin_moment_mu_B": 0, "atoms": [{"atom": "F196", "bonds_angstrom": {"Si110": 1.649, "La7": 2.61, "La25": 2.727}, "bond_angles_degrees": [113.8, 122.7, 123.5], "iao_charge": -0.48}], "new_bonds_angstrom": {"La7–F196": 2.61, "La25–F196": 2.73, "Si110–F196": 1.65}, "largest_move_of_a_host_atom_angstrom": {"within 5 Å": 0.2, "beyond": 0.09}, "included_correction_for_periodic_images_eV": 0.07, "near_atoms_angstrom": {"F196": [-0.1, 0.06, 0.63], "Si110": [0.56, 0.19, 2.14], "La7": [-0.97, 2.11, -0.73], "La25": [-0.43, -2.33, -0.64], "O186": [1.98, -1.72, 0.24], "O166": [-2.35, -0.93, -1.16], "O177": [-0.33, 1.11, -2.56], "O78": [1.8, 1.17, 1.95], "O165": [0.96, -1.3, 2.56], "O151": [-2.87, 1.12, 0.41], "O162": [-0.69, 0.78, 2.95], "O187": [1.76, 2.89, -0.1], "O74": [-0.03, -2.03, -2.75], "Si125": [1.66, -2.51, 1.63], "Si94": [-3.51, -0.15, -0.35], "Si106": [2.66, 2.29, 1.1], "O48": [3.24, 0.37, -2.0]}}, {"charge": "0", "net_spin_moment_mu_B": 1, "atoms": [{"atom": "F196", "bonds_angstrom": {"La7": 2.304, "La25": 2.341}, "bond_angles_degrees": [134.3], "iao_charge": -0.48}, {"atom": "Si110", "bonds_angstrom": {"O165": 1.625, "O78": 1.634, "O162": 1.663}, "bond_angles_degrees": [109.6, 112.5, 112.5], "iao_charge": 1.37, "iao_charge_in_the_clean_stack": 1.77}], "new_bonds_angstrom": {"La7–F196": 2.3, "La25–F196": 2.34}, "largest_move_of_a_host_atom_angstrom": {"within 5 Å": 0.92, "beyond": 0.1}, "hirshfeld_spins": {"Si110": 0.61}, "hyperfine_couplings_MHz": [{"atom": "Si110", "isotope": "Si-29", "isotropic": -1159.9, "principal_values": [-1271.1, -1104.7, -1103.9]}, {"atom": "O165", "isotope": "O-17", "isotropic": -89.7, "principal_values": [-108.1, -80.9, -79.9]}, {"atom": "O78", "isotope": "O-17", "isotropic": -78.6, "principal_values": [-98.3, -69.3, -68.3]}, {"atom": "O162", "isotope": "O-17", "isotropic": -69.3, "principal_values": [-97.7, -55.8, -54.4]}], "localised_orbitals": [{"eV": 1.35, "spin": "up", "filling": 1.0, "share_on_the_near_atoms": 0.85, "largest_shares": {"Si110": 0.55, "O162": 0.11, "O78": 0.09}}, {"eV": 4.62, "spin": "down", "filling": 0.0, "share_on_the_near_atoms": 0.76, "largest_shares": {"Si110": 0.48, "O162": 0.09, "O78": 0.08}}], "included_correction_for_periodic_images_eV": 0.0}, {"charge": "−1", "net_spin_moment_mu_B": 0, "atoms": [{"atom": "F196", "bonds_angstrom": {"La25": 2.392, "La19": 2.427, "La7": 2.571}, "bond_angles_degrees": [103.8, 110.2, 124.4], "iao_charge": -0.47}], "new_bonds_angstrom": {"La7–F196": 2.57, "La19–F196": 2.43, "La25–F196": 2.39}, "largest_move_of_a_host_atom_angstrom": {"within 5 Å": 0.53, "beyond": 0.22}, "localised_orbitals": [{"eV": 1.8, "spin": "both", "filling": 1.0, "share_on_the_near_atoms": 0.77, "largest_shares": {"Si110": 0.5, "O165": 0.09, "O162": 0.08}}], "included_correction_for_periodic_images_eV": 0.01}], "higher_forms_with_the_passivant": {"charge 0": {"HSE06": [{"eV_higher": 0.17, "net_spin_moment_mu_B": 1, "new_bonds_angstrom": {"La7–F196": 2.5, "La19–F196": 2.55, "La25–F196": 2.41}}], "r²SCAN": [{"eV_higher": 0.16, "net_spin_moment_mu_B": 1, "new_bonds_angstrom": {"La7–F196": 2.52, "La19–F196": 2.58, "La25–F196": 2.41}, "broken_bonds_angstrom": {"La19–O168": 3.54}}, {"eV_higher": 1.61, "net_spin_moment_mu_B": 1, "new_bonds_angstrom": {"La5–O78": 2.46, "La7–F196": 2.56, "La25–F196": 2.76, "Si110–F196": 1.66}, "broken_bonds_angstrom": {"O78–Si110": 3.25}}]}, "charge −1": {"r²SCAN": [{"eV_higher": 0.5, "net_spin_moment_mu_B": 0, "new_bonds_angstrom": {"La5–O78": 3.11, "La7–F196": 2.43, "La19–F196": 2.71, "La25–F196": 2.38}, "broken_bonds_angstrom": {"La19–O168": 3.59}}, {"eV_higher": 1.08, "net_spin_moment_mu_B": 0, "new_bonds_angstrom": {"La25–F196": 2.35, "Si94–F196": 1.92}}, {"eV_higher": 1.24, "net_spin_moment_mu_B": 0, "new_bonds_angstrom": {"La5–O78": 2.4, "La25–F196": 2.56, "Si110–F196": 1.71}, "broken_bonds_angstrom": {"La19–O168": 3.29, "La34–O126": 3.38, "O78–Si110": 3.01}}, {"eV_higher": 1.43, "net_spin_moment_mu_B": 0, "new_bonds_angstrom": {"La5–O78": 2.35, "La7–F196": 2.43, "La25–F196": 2.77, "Si110–F196": 1.8}, "broken_bonds_angstrom": {"La34–O126": 3.36, "O78–Si110": 3.74}}]}}, "run_times": ["r²SCAN relaxation in our DFT code, 15 runs (194 to 195 atoms): 94 to 1,250 s each on 16 vCPUs (AMD EPYC, AMD EPYC 9755, Intel Xeon).", "search of the defect's forms with the learned potential PET-MAD, 6 runs (194 to 196 atoms): 108 to 294 s each on 16 vCPUs (AMD EPYC, Intel Xeon).", "r²SCAN single point with a search for lower states in our DFT code, 5 runs (194 to 195 atoms): 114 to 461 s each on 16 vCPUs (AMD EPYC, AMD EPYC 9755, Intel Xeon).", "r²SCAN rough single points on the proposed forms in our DFT code, 10 runs (194 to 196 atoms): 62 to 269 s each on 16 vCPUs (AMD EPYC, AMD EPYC 9755, Intel Xeon, Intel Xeon 6975P-C).", "relaxations with a learned potential, and not DFT, 12 runs (194 to 196 atoms): 5 to 15 s each on one shared H100.", "HSE06 relaxation in our DFT code, 7 runs (194 to 195 atoms): 423 to 2,974 s each on 16 vCPUs (AMD EPYC, Intel Xeon).", "HSE06 single point with a search for lower states in our DFT code (195 atoms): 28 s on one H200.", "HSE06 single point with a search for lower states in our DFT code, 3 runs (194 atoms): 598 to 2,145 s each on 32 vCPUs (AMD EPYC, Intel Xeon).", "HISS single point with a search for lower states in our DFT code, 3 runs (194 atoms): 621 to 1,133 s each on 32 vCPUs (AMD EPYC, Intel Xeon).", "HISS single point with a search for lower states in our DFT code (195 atoms): 43 s on one H200.", "TASK single point with a search for lower states in our DFT code, 4 runs (194 to 195 atoms): 116 to 317 s each on 16 vCPUs (AMD EPYC, Intel Xeon).", "r²SCAN relaxation in our DFT code, 30 runs (195 to 196 atoms): 11 to 36 s each on one H100.", "r²SCAN single point with a search for lower states in our DFT code, 4 runs (195 to 196 atoms): 12 to 14 s each on one H100.", "HSE06 relaxation in our DFT code, 5 runs (195 to 196 atoms): 17 to 30 s each on one H100.", "HSE06 single point with a search for lower states in our DFT code, 4 runs (195 to 196 atoms): 30 to 43 s each on one H100.", "HISS single point with a search for lower states in our DFT code, 3 runs (195 atoms): 44 to 45 s each on one H100.", "TASK single point with a search for lower states in our DFT code, 3 runs (195 atoms): 12 to 14 s each on one H100."]}